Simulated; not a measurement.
{"formula": "Hf(HPO3)2", "space_group": "P-3", "property": "refractive index and optical absorption", "method": {"name": "r²SCAN+rVV10 by independent particles, moved to HSE06's gap, without excitons, local fields, phonons or spin–orbit coupling", "program": "dft", "known_error": "In our tests on 54 crystals with direct gaps over 1.2 eV, it missed the refractive index measured below the gap by 3% on average, while Abbe numbers were about a quarter too high, and absorption near the edge was often only half the measured."}, "notes": ["Local fields would lower the index and the absorption most for light polarised perpendicular to its layers. In our tests on four layered semiconductors, that index less the one within the layers was 0.2 to 0.6 too high, so a large birefringence may be half the real one, and a small one many times too small or of the wrong sign.", "The onsets share the error of HSE06's gap. In our tests on 19 crystals other than halides to which it gave over 6 eV, HSE06 missed the measured gap, mostly an edge of absorption, by 0.65 eV on average, and was usually too narrow.", "The remaining notes are on the crystal's structure and ground state.", "The gap in r²SCAN+rVV10 is typically 20 to 30% too narrow, by our tests."], "structure": {"cell": {"a": 5.382, "c": 5.347}, "sites": [["Hf", "1a", 0, 0, 0], ["H", "2d", "1/3", "2/3", 0.4361], ["P", "2d", "1/3", "2/3", 0.6966], ["O", "6g", 0.1363, 0.3582, 0.78]], "relaxed_in": "r²SCAN+rVV10", "starting_structure": "a calculated one from the Open Quantum Materials Database"}, "values": {"refractive_index_at_long_wavelengths": 1.68, "electronic_permittivity": 2.83, "refractive_index_at_589_nm": 1.7, "refractive_index_at_589_nm_by_polarisation": {"across c": 1.72, "along c": 1.66}, "birefringence_at_long_wavelengths": 0.057, "birefringence_at_589_nm": 0.059, "abbe_number": 58, "onset_of_direct_absorption_at_1_per_μm_eV": 7.4, "onset_above_band_gap_eV": 0.43, "onset_of_direct_absorption_at_10_per_μm_eV": 7.62, "direct_absorption_at_589_nm_per_μm": 0, "efficiency_of_an_ideal_solar_cell_0.5_μm_thick_by_direct_absorption_percent": 0.0}, "ground_state": {"method": "r²SCAN+rVV10", "program": "dft", "energy_above_hull_meV_per_atom": 0, "magnetic_order": "none"}, "notes_on_the_results": {"notes": ["Every transition is moved up by 1.25 eV, which makes the least direct gap 7.02 eV, as in HSE06. The band gap in HSE06 is 6.97 eV, and without phonons nothing is absorbed between the two.", "The transition across r²SCAN+rVV10's least direct gap, at Γ, is forbidden or nearly so: its Kane energy 2|p|²/m is under 0.01 eV. The first transition at that point whose mean Kane energy is 1 eV or more lies 0.65 eV higher.", "Direct absorption that is under 1 per μm, but can still matter in a thick piece, begins at the least direct gap of 7.02 eV.", "Some polarisation reaches 1 per μm at 7.37 eV, and at 7.52 eV all of them do, a spread of 0.15 eV. By axis, it is first reached at 7.37 eV across c and 7.52 eV along c.", "Up to 14 eV, the mean ε₂, smoothed by 0.1 eV, has peaks of 2.7 at 7.8 eV, 4.2 at 8.4 eV and 3.0 at 10.5 eV."]}, "run_times": {"this_property": ["HSE06 single point (11 atoms, 4×4×4 k-mesh): 8 s on 16 vCPUs (Intel Xeon).", "r²SCAN+rVV10 single point with independent-particle optics (11 atoms, 150 k-points, 75 bands, k·p interpolation between the k-points): 34 s on 4 vCPUs (Intel Xeon).", "r²SCAN+rVV10 single point with independent-particle optics (11 atoms, 150 k-points, 1 k-point for the optics, 27 empty bands): 20 s on 4 vCPUs (Intel Xeon).", "Together these used 5.7 vCPU-minutes."]}}